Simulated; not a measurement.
{"formula": "Ge(SO3)2", "space_group": "P2_1/c", "property": "point defect", "of": {"defect": "O vacancy", "site": ["O", "4e", 0.2771, 0.1717, 0.9733]}, "method": {"name": "HSE06 supercell at one k-point, with the atoms held where r²SCAN left them after a search in PBEsol, and corrected for its size", "program": "VASP 6.6.1, with our DFT code for the band gap and the permittivities, and pydefect 0.10.1 for the correction", "known_error": "Seven anion vacancies' levels were 0.5 eV from measured ones on average."}, "notes": ["The remaining notes are on the crystal's structure and ground state.", "The gap in r²SCAN is typically 20 to 30% too narrow, by our tests."], "caution": "Some of these results are doubtful; see the notes after them.", "values": {"host_band_gap_eV": 5.07, "stable_charges": [2, 1, 0, -1, -2], "transition_levels": [{"charges": "+2/+1", "above_valence_band_eV": 1.12, "below_conduction_band_eV": 3.95}, {"charges": "+1/0", "above_valence_band_eV": 2.28, "below_conduction_band_eV": 2.79}, {"charges": "0/-1", "above_valence_band_eV": 4.04, "below_conduction_band_eV": 1.03}, {"charges": "-1/-2", "above_valence_band_eV": 4.21, "below_conduction_band_eV": 0.85}]}, "structure": {"cell": {"a": 4.907, "b": 6.643, "c": 8.67, "beta": 123.88}, "sites": [["Ge", "2a", 0, 0, 0], ["S", "4e", 0.32, 0.1866, 0.8086], ["O", "4e", 0.206, 0.0934, 0.2457], ["O", "4e", 0.2771, 0.1717, 0.9733], ["O", "4e", 0.3035, 0.7152, 0.5857]], "relaxed_in": "r²SCAN", "starting_structure": "a guess, made by putting other elements into another crystal's structure, and relaxing or resizing it with learned potentials"}, "ground_state": {"method": "r²SCAN", "program": "our DFT code", "energy_above_hull_meV_per_atom": 32, "magnetic_order": "none"}, "notes_on_the_results": {"notes": ["Charges from +2 to −2 were calculated, in a supercell of 72 atoms whose images lie 9.8 Å apart. There, at one mean-value k-point, away from Γ, VASP relaxed 15 defect structures with PBEsol, and then, with r²SCAN, the best at each charge that the defect held. A relaxation stops, often at its first step in the second functional, once it is predicted to gain under 4 meV more in the first or 8 meV in the second, and that gain is counted. One that runs out of steps may have up to 50 meV left. The size correction (after Kumagai and Oba) uses a static permittivity of 6.0 to 8.7 by axis. Of three sites it is on the one that is lowest at a charge of +2, by 0.07 and 0.21 eV in PBEsol. Its other charges were started only there, and on another site its levels may differ.", "VASP then ran HSE06 on five of the defect's structures and on the perfect cell, with the atoms held. Those are the states that were stable in r²SCAN or might become so, and the hybrid hasn't tested any other charge. The valence-band top is the perfect cell's highest level, moved by r²SCAN's step from its k-point to the true top, and the gap of 5.1 eV is HSE06's by our DFT code.", "As the Fermi level rises through the gap, the defect's charge goes from +2 to +1, then 0, then −1, then −2. (+2/+1) lies 1.12 eV above the valence-band top and 3.95 eV below the conduction-band bottom. (+1/0) lies 2.28 eV above the valence-band top and 2.79 eV below the conduction-band bottom. (0/−1) lies 4.04 eV above the valence-band top and 1.03 eV below the conduction-band bottom. (−1/−2) lies 4.21 eV above the valence-band top and 0.85 eV below the conduction-band bottom.", "Counting from the valence-band top, the study from r²SCAN's energies, in the same gap, has (+2/+1) at 1.14 eV; (+1/0) at 2.25 eV; (0/−1) at 4.01 eV; (−1/−2) at 4.30 eV.", "At a charge of +2, its nearest S (at first 1.56 Å away) moves about 0.7 Å outwards, and its nearest Ge (at first 1.89 Å away) moves about 0.25 Å outwards. At a charge of +1, with one unpaired electron and 79% of the atoms' spin on one S and one O, its nearest S (at first 1.56 Å away) moves about 0.05 Å inwards, and its nearest Ge (at first 1.89 Å away) moves about 0.25 Å outwards. At a charge of 0, its nearest S (at first 1.56 Å away) moves about 0.15 Å inwards, and its nearest Ge (at first 1.89 Å away) moves about 0.2 Å inwards. At a charge of −1, with one unpaired electron and 58% of the atoms' spin on one S and one Ge, its nearest S (at first 1.56 Å away) moves about 0.1 Å outwards, and its nearest Ge (at first 1.89 Å away) moves about 0.25 Å inwards. At a charge of −2, its nearest S (at first 1.56 Å away) moves about 0.15 Å outwards, and its nearest Ge (at first 1.89 Å away) moves about 0.25 Å inwards.", "The charge −1 is stable by only 0.08 eV, which is within this method's error, so it may not be stable at all. In the study in r²SCAN, the last hole at a charge of +2 is bound hardly more deeply, if at all, than one that traps itself in the perfect crystal, which gains 1.32 eV with its self-interaction avoided. So it may belong or pass to the host, and that charge may not be stable. HSE06 often makes so wide a gap too narrow, by a few tenths of an eV or, in the widest, by over 2 eV, so levels may lie further from one edge or both than is given, and one just inside the true gap may be missed."]}, "run_times": {"this_property": ["Our DFT code, r²SCAN single point (18 atoms, 48 k-points): 13 s on 4 vCPUs (Intel Xeon).", "Our DFT code, HSE06 single point with band energies (18 atoms, 24 k-points, bands at 1 k-point): 39 s on 16 vCPUs (AMD EPYC).", "Our DFT code, r²SCAN single point with band energies (18 atoms, 72 k-points, bands at 4 k-points): 13 s on 4 vCPUs (AMD EPYC).", "Our DFT code, r²SCAN DFPT Γ-point phonons, permittivity and Born charges with their ground state (18 atoms, 48 k-points, further k-points of its own for the field's response): 35 s on 16 vCPUs (AMD EPYC).", "pydefect, finite-size charge corrections, 20 runs: 2 to 3 s each on 4 vCPUs, summing to 50 s.", "Its runs, timed or not, include those on the perfect crystal, and the semilocal search for the defect's structures."]}}